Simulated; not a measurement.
{"formula": "Na6PtF12", "space_group": "P-1", "property": "refractive index and optical absorption", "method": {"name": "r²SCAN by independent particles, moved to HSE06's gap, without excitons, local fields, phonons or spin–orbit coupling", "program": "dft", "known_error": "In our test on PbTe, whose gap spin–orbit coupling nearly closes, this method falsely made it a solar cell of 28% efficiency."}, "notes": ["The onsets share the error of HSE06's gap. We have no test on such magnets, and in our tests on 44 magnetic insulators of 3d metals HSE06 missed the measured gap by 0.7 eV on average.", "The remaining notes are on the crystal's structure and ground state.", "Where the moments lie on non-metals, the gap in r²SCAN can be far narrower than a hybrid functional's.", "With spin–orbit coupling a gap in r²SCAN is usually too narrow, so it needn't be nearer the real one than the gap without.", "r²SCAN can choose the wrong magnetic order, or give one to a crystal that really has none."], "caution": "Some of these results are doubtful; see the notes after them.", "values": {"refractive_index_at_long_wavelengths": 1.66, "electronic_permittivity": 2.74, "refractive_index_at_589_nm": 2.25, "refractive_index_at_589_nm_by_polarisation": {"at 33° from c": 1.49, "at 37° from a": 1.69, "at 34° from b": 3.19}, "birefringence_at_long_wavelengths": 0.508, "birefringence_at_589_nm": 1.702, "abbe_number": null, "onset_of_direct_absorption_at_1_per_μm_eV": 2.14, "onset_above_band_gap_eV": 0.02, "onset_of_direct_absorption_at_10_per_μm_eV": 2.16, "direct_absorption_at_589_nm_per_μm": 0, "efficiency_of_an_ideal_solar_cell_0.5_μm_thick_by_direct_absorption_percent": 18.3}, "structure": {"cell": {"a": 6.372, "b": 6.442, "c": 6.531, "alpha": 102.28, "beta": 94.16, "gamma": 99.81}, "sites": [["Na", "2i", 0.1614, 0.284, 0.609], ["Na", "2i", 0.3055, 0.6022, 0.125], ["Na", "2i", 0.3836, 0.8289, 0.7054], ["Pt", "1a", 0, 0, 0], ["F", "2i", 0.0353, 0.9369, 0.7008], ["F", "2i", 0.046, 0.298, 0.9714], ["F", "2i", 0.128, 0.5589, 0.4364], ["F", "2i", 0.3013, 0.9881, 0.0522], ["F", "2i", 0.413, 0.5351, 0.8025], ["F", "2i", 0.4706, 0.1448, 0.5929]], "relaxed_in": "r²SCAN", "starting_structure": "a calculated one from the Alexandria database"}, "ground_state": {"method": "r²SCAN", "program": "dft", "energy_above_hull_meV_per_atom": 33, "magnetic_order": "antiferromagnetic", "kind_of_order_is_decided_in_this_method": false}, "notes_on_the_results": {"notes": ["Spin–orbit coupling takes much of r²SCAN's gap, so this spectrum, which lacks it, may be far from the real one.", "Every transition is moved up by 1.47 eV, which makes the least direct gap 2.14 eV, as in HSE06. That is also its band gap, to within 0.02 eV.", "The transition across r²SCAN's least direct gap is forbidden or nearly so: its Kane energy 2|p|²/m is under 0.01 eV. No transition at that point up to 3.0 eV higher has a mean Kane energy of 1 eV. But absorption is strong just above that gap, so the transition across the least direct gap doesn't describe the edge.", "The polarisations' onsets lie close together: their spread, from where one reaches 1 per μm to where all do, is 0.05 eV.", "Up to 9 eV, the mean ε₂, smoothed by 0.1 eV, has 5 peaks, of which the lowest in energy and the most prominent are 6.3 at 2.6 eV, 1.7 at 4.6 eV, 1.2 at 5.1 eV and 1.6 at 7.7 eV.", "The mean index rises by 1.6644 from 656 to 486 nm, for an Abbe number of 0.8, which doesn't count, since the crystal absorbs at or near those wavelengths.", "Sunlight (AM1.5G) offers 12.1 mA/cm² above the band gap of 2.12 eV, of which a film 500 nm thick on a mirror, with no reflection at its front, absorbs 11.0. With only the radiative loss of a perfect absorber with that gap, a film's efficiency would be 18.3%. That is as uncertain as the absorption near the edge.", "The shift exceeds the gap that it corrects, so the strength of the absorption near the edge is uncertain. Where that absorption is strong, the index is uncertain too, even at long wavelengths. In a magnet one shift for all transitions is crude, and those within an ion's own shell, which colour many such crystals, are missing. If p, d or f levels of Pt form a band edge, spin–orbit coupling mixes them, which can brighten a weak or forbidden transition, though not one that parity forbids.", "Spin–orbit coupling, which is left out, narrows the band gap by an estimated 0.31 eV, and may move the onsets by as much. The absorption at 589 nm could then be much stronger. A solar cell's efficiency could be far from this one.", "The remaining notes are on the crystal's structure and ground state.", "The crystal's relaxation began in space group R-3 with 19 atoms in the primitive cell, and didn't keep that symmetry.", "The magnetic order is undecided, since the lowest states are too close to rank with confidence.", "Against the structure on which the magnetic orders were first compared, the lowest one's relaxation strains the crystal by up to 5.6% and shifts atoms by up to 0.24 Å.", "The ground state's band edges weren't searched for again with spin–orbit coupling, so its gap with that may be too wide."]}, "run_times": {"this_property": ["HSE06 single point with band energies (38 atoms, 18 k-points, bands at 7 k-points, spin-polarised): 77 s on 32 vCPUs (Intel Xeon).", "r²SCAN single point with independent-particle optics (38 atoms, 6×6×6 k-mesh, 277 bands, k·p interpolation between the k-points, spin-polarised): 9.7 min on 16 vCPUs (Intel Xeon).", "r²SCAN single point with independent-particle optics (38 atoms, 6×6×6 k-mesh, 1 k-point for the optics, 59 empty bands, spin-polarised): 4.6 min on 16 vCPUs (Intel Xeon).", "Together these used 4.5 vCPU-hours."]}}